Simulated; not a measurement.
{"formula": "LiGe2VO6", "space_group": "P2_1/c", "property": "magnetic ordering temperature, exchange couplings and magnons", "method": {"name": "r²SCAN+U (U = 1 eV on V) fit to collinear orders' energies, with a classical Monte Carlo", "program": "The DFT code and UppASD 6.0.2", "known_error": "On oxides and fluorides with a U it was mostly too low, and came within a quarter of the measured ordering temperature for 7 of 9 in our first test but only 1 of 11 in a second, where it gave 0.1 to 2 times the measured one, and it was far too high for a ferromagnetic iodide."}, "notes": ["The couplings are from the energies of collinear orders, with the relaxed crystal held. 14 runs were made, in cells of up to 80 atoms. The k-meshes have 12 to 24 points.", "The magnons are from linear spin-wave theory without anisotropy.", "The Curie–Weiss temperature is much rougher than an ordering temperature, and can have the wrong sign where couplings compete.", "A coupling's neighbours are the number of such pairs that an atom of its first site has, on average.", "With the same couplings, quantum spins S would have mean-field and Curie–Weiss temperatures (S + 1)/S times as large as these classical ones.", "With a U the couplings and magnons may still be too strong. Classical spins order too low, which can hide that in the temperature.", "The remaining notes are on the crystal's structure and ground state.", "In our tests on oxides, the gap in r²SCAN with a U missed measured ones by 0.5 eV on average, and was about as often too wide as too narrow.", "r²SCAN+U can choose the wrong magnetic order, or give one to a crystal that really has none."], "values": {"neel_temperature_K": 19, "mean_field_temperature_K": 46, "curie_weiss_temperature_K": -43, "model_keeps_the_order": true, "magnon_bandwidth_meV": 12, "fastest_magnon_speed_km_per_s": 4.5, "slowest_magnon_speed_km_per_s": 2.5, "mean_spins_with_what_they_induce_μB": {"V": 2.0}, "chief_couplings": [{"pair": "V–V", "distance_Å": 3.15, "neighbours": 2, "spins": "opposed", "J_meV": -5.42}, {"pair": "V–V", "distance_Å": 5.39, "neighbours": 2, "spins": "parallel", "J_meV": -0.06}, {"pair": "V–V", "distance_Å": 5.51, "neighbours": 1, "spins": "opposed", "J_meV": 0.05}, {"pair": "V–V", "distance_Å": 5.64, "neighbours": 1, "spins": "opposed", "J_meV": -0.77}, {"pair": "V–V", "distance_Å": 6.6, "neighbours": 1, "spins": "opposed", "J_meV": -0.02}, {"pair": "V–V", "distance_Å": 6.73, "neighbours": 2, "spins": "parallel", "J_meV": 0.28}]}, "structure": {"cell": {"a": 9.865, "b": 8.745, "c": 5.391, "beta": 108.09}, "sites": [["Li", "4e", 0.2446, 0.0103, 0.2857], ["Ge", "4e", 0.0534, 0.1594, 0.7339], ["Ge", "4e", 0.4537, 0.1569, 0.7129], ["V", "4e", 0.2482, 0.6572, 0.2899], ["O", "4e", 0.1114, 0.1873, 0.4575], ["O", "4e", 0.1348, 0.503, 0.3938], ["O", "4e", 0.1343, 0.6671, 0.8867], ["O", "4e", 0.3596, 0.6651, 0.6847], ["O", "4e", 0.3799, 0.5212, 0.2061], ["O", "4e", 0.3831, 0.2083, 0.3808]], "relaxed_in": "r²SCAN+U (U = 1 eV on V)", "starting_structure": "a measured one from the Crystallography Open Database"}, "measured": ["The measured magnetic order is antiferromagnetic, down to 1.7 K, by nuclear magnetic resonance, on a polycrystal and single crystals (Vonlanthen et al., arXiv:cond-mat/0112203, 2001).", "The measured Néel temperature is 24.4 K, by nuclear magnetic resonance, on a single crystal (Vonlanthen et al., arXiv:cond-mat/0112203, 2001).", "A real order can be non-collinear, or repeat over a longer distance than any of the few arrangements that are calculated."], "ground_state": {"method": "r²SCAN+U", "program": "dft", "energy_above_hull_meV_per_atom": 0, "magnetic_order": "antiferromagnetic"}, "notes_on_the_results": {"notes": ["They are fitted to E = −Σ J e·e over pairs of unit vectors, so a positive J favours parallel spins. There are 7 couplings, out to 6.7 Å, which take in those of longer bonds. Of the couplings, 1 is too small to tell from none, and taken as none. The fit misses the energies by 0.01 meV per spin, where those energies span 12 meV per spin.", "All of one atom's couplings add up to: V +12.0 meV. In such a sum each counts as positive where it favours this order. In the model, parallel spins lie 12 meV per spin above this order, with the structure held.", "In the model this order is stable against every small turn, so no spiral, canting or other order lies lower."]}, "run_times": {"this_property": ["r²SCAN+U single point, 14 runs (spin-polarised): from 18 s (40 atoms, 24 k-points) to 42 s (80 atoms, 18 k-points) on 16 vCPUs, summing to 6.5 min.", "UppASD, classical Heisenberg Monte Carlo temperature scan with the model's ground state and spin waves (4 spins and 18 couplings per cell, supercells of some thousands of spins): 20 s on 16 vCPUs (AMD EPYC).", "Together these used 1.8 vCPU-hours."]}}